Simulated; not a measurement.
{"formula": "LaC2AtO6", "space_group": "C2/c", "property": "relaxed structure and formation energy", "method": {"name": "r²SCAN", "program": "our DFT code", "known_error": "On oxides and halides in our tests, it missed measured formation enthalpies by 0.07 eV per atom and volumes by 1% on average."}, "notes": ["A learned potential took the relaxation's first steps, and DFT finished it. No distortion of lower symmetry was looked for, except any that an order of spins or orbitals brings, so the crystal may be unstable against one.", "The values with spin–orbit coupling rest on a further run, with no atom moved. All the others leave it out. In our tests on six compounds, our DFT code and VASP differed by 0.01 eV per atom on average in the coupling's effect on the formation energy.", "The hull is built from a list of measured and predicted phases of these elements, in the same method. Most of those were relaxed by a learned potential and then loosely by DFT, which in a few left the potential's cell as it was.", "A label such as O1 counts that element's sites, in the structure's order.", "Our list of phases has no other structure of this formula, so none was compared.", "Nearly all the compounds of At from which the hull is built are copies of like elements' compounds, so a missing competing phase is likelier than usual.", "Spin–orbit coupling, left out unless a result names it, is strong in At. In our r²SCAN tests it raised four astatides' formation energies by 0.2 eV per At atom, lowered KAtF₄'s by as much, and narrowed the astatides' gaps by up to 0.9 eV.", "Astatine has no stable isotope, so this crystal is radioactive.", "The gap in r²SCAN is typically 20 to 30% too narrow, by our tests.", "With spin–orbit coupling a gap in r²SCAN is usually too narrow, so it needn't be nearer the real one than the gap without."], "structure": {"cell": {"a": 9.696, "b": 9.48, "c": 7.992, "beta": 122.83}, "sites": [["La", "4e", 0, 0.075, 0.25], ["C", "8f", 0.2533, 0.141, 0.7748], ["At", "4e", 0, 0.603, 0.25], ["O", "8f", 0.1312, 0.0879, 0.6135], ["O", "8f", 0.1542, 0.2655, 0.2211], ["O", "8f", 0.2321, 0.4127, 0.0645]], "relaxed_in": "r²SCAN", "before_relaxation": {"source": "a guess, made by putting other elements into another crystal's structure, with its cell estimated from like compounds, by learned potentials and a fit to DFT's volumes", "space_group": "C2/c", "cell": {"a": 9.676, "b": 9.56, "c": 7.967, "beta": 123.09}, "sites": [["La", "4e", 0, 0.0776, 0.25], ["C", "8f", 0.2491, 0.1425, 0.7736], ["At", "4e", 0, 0.5998, 0.25], ["O", "8f", 0.1235, 0.0913, 0.6122], ["O", "8f", 0.1581, 0.2663, 0.2249], ["O", "8f", 0.2336, 0.412, 0.0648]]}}, "values": {"formation_energy_eV_per_atom": -1.903, "energy_above_hull_meV_per_atom": 43, "band_gap_eV": 3.03, "gap_is_direct": false, "least_direct_gap_eV": 3.04, "density_g_per_cm3": 5.05, "volume_Å3_per_atom": 15.43, "magnetic_order": "none", "formation_energy_with_spin_orbit_eV_per_atom": -1.917, "band_gap_with_spin_orbit_eV": 2.55, "least_direct_gap_with_spin_orbit_eV": 2.58, "dimensions_of_bonding": 3, "is_polar": false, "nearest_neighbours_Å": {"C–O": 1.25, "At–O": 2.3, "La–O": 2.43}, "neighbours": {"La": "8 O at 2.43 to 2.67 Å", "C": "3 O (1 at 1.25, 1 at 1.29 and 1 at 1.32 Å)", "At": "2 O at 2.30 Å (173° apart)", "O1": "1 C at 1.29 Å and 2 La at 2.46 and 2.59 Å", "O2": "1 C at 1.25 Å and 1 La at 2.43 Å", "O3": "1 C at 1.32 Å, 1 At at 2.30 Å (C–O–At 124°) and 1 La at 2.67 Å"}, "lowest_mixture_of_other_formulas": [{"formula": "La2(CO3)3", "space_group": "I2_13", "share_of_atoms": 0.7, "formation_energy_eV_per_atom": -2.454, "structure_is_from": "our own calculations"}, {"formula": "CO2", "space_group": "Pa-3", "share_of_atoms": 0.15, "formation_energy_eV_per_atom": -1.365, "structure_is_from": "the Materials Project"}, {"formula": "At", "share_of_atoms": 0.08}, {"formula": "At2O5", "space_group": "P2_1/c", "share_of_atoms": 0.07, "formation_energy_eV_per_atom": -0.33, "structure_is_by_analogy": true}], "energy_above_that_mixture_meV_per_atom": 43}, "notes_on_the_results": {"notes": ["Through its 8 O, La shares edges with 2 La and 2 C, and corners with 4 C. Through its 3 O, C shares an edge with 1 La, and corners with 2 La. That count leaves out At.", "The formation energy is relative to double hcp La, graphite, solid At₂ (a calculated form, as the solid has never been made) and O₂ molecules.", "The relaxed crystal is itself among the listed phases, one built by analogy with a form of LaC₂IO₆.", "No moments survive from a start with parallel spins.", "The band gap is indirect, from the zone-boundary point k = (0.5, 0.5, 0) to a point near k = (0.24, 0.07, −0.29). The least direct gap lies at a point near k = (0.17, 0, −0.25). Here k is in the reciprocal axes of the conventional cell."]}, "run_times": {"relaxation_and_ground_state": ["The learned potential PET-MAD, first guess at the structure, which DFT may not use (20 atoms): 15 s on 4 vCPUs (Intel Xeon).", "Our DFT code, r²SCAN single point, 2 runs (20 atoms): 6 s (24 k-points) and 56 s (32 k-points, spin-polarised) on 4 vCPUs.", "Our DFT code, r²SCAN single point (20 atoms, 128 k-points): 18 s on 16 vCPUs (Intel Xeon).", "Our DFT code, r²SCAN relaxation (20 atoms, 32 k-points, 17 steps): 38 s on 16 vCPUs (AMD EPYC).", "Our DFT code, r²SCAN single point with band energies, 2 runs (20 atoms, 32 k-points): 9 s (bands at 35 k-points) and 18 s (bands at 89 k-points) on 16 vCPUs (Intel Xeon).", "Our DFT code, r²SCAN single point with band energies (20 atoms, 32 k-points, bands at 15 k-points): 11 s on 4 vCPUs (AMD EPYC).", "Our DFT code, r²SCAN+SOC single point with band energies, 2 runs (20 atoms, 24 k-points): 47 s (bands at 13 k-points) and 7.2 min (with a search for the band edges over many further k-points) on 16 vCPUs (AMD EPYC).", "Together these used 2.6 vCPU-hours."]}}